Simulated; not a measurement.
{"series": "Ti(C6H6)2* → Ti(cyclo[CCHCHCHCHCH])(C6H6)* + H* (C6H6 is benzene, C6H6), on the clean faces of conductors", "what_changes": "the face", "about": "These values are gathered from the members' own records, and the series may have further members that aren't given here. A pair of members is compared in the methods that have both. The methods disagree on it if two put it in opposite orders, each by more than any stated margin, and it's otherwise too close to tell if one is within that margin. Signs are counted likewise. A percentage is null where the mean size is within the margin. Agreement between methods doesn't show that they're right.", "quantities": [{"quantity": "the reaction's energy, in eV", "methods_and_checks": ["Plane-wave PAW DFT. rev-vdW-DF2 made the structures and vibrations, from starts that learned potentials proposed, and r²SCAN+rVV10, optB88-vdW and RPBE are single points on those structures. optB88-vdW is close kin to rev-vdW-DF2, so their agreement shows little, and RPBE has no dispersion, so it binds large fragments too weakly. A star marks what is adsorbed. Each fragment is alone in its cell on a clean face, where a film that grows is crowded and rough. Energies are electronic, with no zero-point energy unless they say so. Against 9 binding energies of H, O and small molecules on Ru, Rh and Ir, derived from measurements, the mean absolute error was 0.33 eV (29% of the mean size) in rev-vdW-DF2, 0.49 (43%) in r²SCAN+rVV10, 0.33 (29%) in optB88-vdW and 0.29 (25%) in RPBE. In rev-vdW-DF2, all of them were too strong. RPBE's error is mostly that of NH₃ and two alkanes, which it binds too weakly or not at all. In rev-vdW-DF2, 7 differences between them of over 0.2 eV (0.61 on average) were 25% off, and 100% had the right sign. So rev-vdW-DF2 missed our pass mark (0.2 eV and 25%, with differences under 50% off and 85% right in sign). Trends between faces are barely tested. No measured case had a halogen, a precursor or a large ligand, or was on Mo or a compound. In all 26 whole reactions that were checked against tabulated enthalpies (of metal halides, carbonyls and RuO₄), all four methods put the way from the gaseous precursor to the film too far uphill, by a mean 1.6 to 1.9 eV a molecule (47% to 57% of the mean size). Their spread doesn't show this error, and how it's shared among the steps is unknown."], "members": [{"member": "Al₃Ti(110)", "note": "Ti(C6H6)2* is taken as it lands from the gas, with no full bond from its Ti to the slab. A form with one may be much lower, and may be the one in which it lands on another face.", "rev-vdW-DF2": -0.37, "r²SCAN+rVV10": -0.46, "optB88-vdW": -0.37, "RPBE": 0.02}, {"member": "C49-TiSi₂(021)", "note": "Ti(C6H6)2* is taken as it lands from the gas, with no full bond from its Ti to the slab. A form with one may be much lower, and may be the one in which it lands on another face.", "rev-vdW-DF2": -1.4, "r²SCAN+rVV10": -1.56, "optB88-vdW": -1.35, "RPBE": -0.73}, {"member": "C54-TiSi₂(111)", "rev-vdW-DF2": -0.52, "r²SCAN+rVV10": -0.49, "optB88-vdW": -0.54, "RPBE": -0.19}, {"member": "C54-TiSi₂(131)", "note": "Ti(C6H6)2* is taken as it lands from the gas, with no full bond from its Ti to the slab. A form with one may be much lower, and may be the one in which it lands on another face.", "rev-vdW-DF2": -1.54, "r²SCAN+rVV10": -1.58, "optB88-vdW": -1.58, "RPBE": -0.92}, {"member": "TiN(100)", "note": "Ti(C6H6)2* is taken as it lands from the gas, with no full bond from its Ti to the slab. A form with one may be much lower, and may be the one in which it lands on another face.", "rev-vdW-DF2": 0.05, "r²SCAN+rVV10": -0.14, "optB88-vdW": -0.15, "RPBE": 0.66}, {"member": "TiSi(210)", "note": "Ti(C6H6)2* is taken as it lands from the gas, with no full bond from its Ti to the slab. A form with one may be much lower, and may be the one in which it lands on another face. Ti(cyclo[CCHCHCHCHCH])(C6H6)* has a ring that lies on the slab, and holds its Ti by only one carbon, so it's well on the way to splitting.", "rev-vdW-DF2": -0.67, "r²SCAN+rVV10": -0.58, "optB88-vdW": -0.49, "RPBE": 0.49}, {"member": "Ti₅Si₃(0001)", "note": "Ti(C6H6)2* has no spin in r²SCAN+rVV10, which would make the slab a stronger magnet. Its energy includes rev-vdW-DF2's change with spin less the clean slab's, of -0.09 eV. Ti(cyclo[CCHCHCHCHCH])(C6H6)* has no spin in r²SCAN+rVV10, which would make the slab a stronger magnet. Its energy includes rev-vdW-DF2's change with spin less the clean slab's, of -0.03 eV. Ti(cyclo[CCHCHCHCHCH])(C6H6)* had the program's warning on its electronic state: changed order, uncompensated moments, unconfirmed state. H* has no spin in r²SCAN+rVV10, which would make the slab a stronger magnet. Its energy includes rev-vdW-DF2's change with spin less the clean slab's, of -0.03 eV. H* had the program's warning on its electronic state: changed order, unconfirmed state.", "rev-vdW-DF2": -2.62, "r²SCAN+rVV10": -2.72, "optB88-vdW": -2.42, "RPBE": -1.85}, {"member": "γ-TiAl(110)", "note": "Ti(C6H6)2* is taken as it lands from the gas, with no full bond from its Ti to the slab. A form with one may be much lower, and may be the one in which it lands on another face.", "rev-vdW-DF2": -1.11, "r²SCAN+rVV10": -1.24, "optB88-vdW": -1.12, "RPBE": -0.65}], "agreement": {"margin": 0.05, "all methods but RPBE": {"on_each_member's_sign": {"agree": 7, "disagree": 0, "too_close_to_tell": 1}, "on_each_pair's_order": {"agree": 25, "disagree": 0, "too_close_to_tell": 3}}, "all methods": {"on_each_member's_sign": {"agree": 5, "disagree": 2, "too_close_to_tell": 1}, "on_each_pair's_order": {"agree": 24, "disagree": 2, "too_close_to_tell": 2}}, "r²SCAN+rVV10 against rev-vdW-DF2": {"on_each_member's_sign": {"agree": 7, "disagree": 0, "too_close_to_tell": 1}, "on_each_pair's_order": {"agree": 26, "disagree": 0, "too_close_to_tell": 2}, "mean_difference": -0.0738, "mean_absolute_difference_as_percent_of_the_mean_size": 10.0, "mean_absolute_difference_in_changes_between_members_as_percent_of_their_mean_size": 11.5}, "optB88-vdW against rev-vdW-DF2": {"on_each_member's_sign": {"agree": 7, "disagree": 0, "too_close_to_tell": 1}, "on_each_pair's_order": {"agree": 27, "disagree": 0, "too_close_to_tell": 1}, "mean_difference": 0.02, "mean_absolute_difference_as_percent_of_the_mean_size": 8.5, "mean_absolute_difference_in_changes_between_members_as_percent_of_their_mean_size": 14.9}, "RPBE against rev-vdW-DF2": {"on_each_member's_sign": {"agree": 5, "disagree": 1, "too_close_to_tell": 2}, "on_each_pair's_order": {"agree": 26, "disagree": 2}, "mean_difference": 0.626, "mean_absolute_difference_as_percent_of_the_mean_size": 60.5, "mean_absolute_difference_in_changes_between_members_as_percent_of_their_mean_size": 30.2}}}, {"quantity": "the barrier, as the rise from the reactants to the highest of them, the top and the products, in eV", "methods_and_checks": ["Plane-wave PAW DFT. rev-vdW-DF2 made the structures and vibrations, from starts that learned potentials proposed, and r²SCAN+rVV10, optB88-vdW and RPBE are single points on those structures. optB88-vdW is close kin to rev-vdW-DF2, so their agreement shows little, and RPBE has no dispersion, so it binds large fragments too weakly. A star marks what is adsorbed. Each fragment is alone in its cell on a clean face, where a film that grows is crowded and rough. Energies are electronic, with no zero-point energy unless they say so. Against 15 barriers of small molecules on Ru, Rh, Ir and NiAl, derived from measurements (three are those of functionals that match molecular beams, one of them RPBE), the mean absolute error was 0.41 eV (46% of the mean size) in rev-vdW-DF2, 0.50 (55%) in r²SCAN+rVV10, 0.35 (39%) in optB88-vdW and 0.16 (18%) in RPBE. On average rev-vdW-DF2 put the 7 from the gas 0.56 eV (77%) too low, the 5 splittings on the surface 0.29 eV (31%) too low and the 3 recombinations 0.28 eV (22%) too high. In rev-vdW-DF2, 29 differences between them of over 0.2 eV (0.87 on average) were 58% off, and 86% had the right sign. So rev-vdW-DF2 missed our pass mark (0.2 eV and 25%, with differences under 50% off and 85% right in sign). RPBE met it. Trends between faces are barely tested. No measured case had a halogen, a precursor or a large ligand, or was on Mo or a silicide. In all 26 whole reactions that were checked against tabulated enthalpies (of metal halides, carbonyls and RuO₄), all four methods put the way from the gaseous precursor to the film too far uphill, by a mean 1.6 to 1.9 eV a molecule (47% to 57% of the mean size). Their spread doesn't show this error, and how it's shared among the steps is unknown."], "members": [{"member": "Al₃Ti(110)", "note": "Ti(C6H6)2* is taken as it lands from the gas, with no full bond from its Ti to the slab. A form with one may be much lower, and may be the one in which it lands on another face. The top has a moment in r²SCAN+rVV10 that differs from rev-vdW-DF2's by over 2 μB, so that energy may include the slab's own magnetism. ", "rev-vdW-DF2": 0.73, "r²SCAN+rVV10": 0.69, "optB88-vdW": 0.73, "RPBE": 0.81}, {"member": "C49-TiSi₂(021)", "note": "Ti(C6H6)2* is taken as it lands from the gas, with no full bond from its Ti to the slab. A form with one may be much lower, and may be the one in which it lands on another face.", "rev-vdW-DF2": 0.46, "r²SCAN+rVV10": 0.45, "optB88-vdW": 0.55, "RPBE": 1.11}, {"member": "C54-TiSi₂(111)", "rev-vdW-DF2": 0.58, "r²SCAN+rVV10": 0.61, "optB88-vdW": 0.7, "RPBE": 0.75}, {"member": "C54-TiSi₂(131)", "note": "Ti(C6H6)2* is taken as it lands from the gas, with no full bond from its Ti to the slab. A form with one may be much lower, and may be the one in which it lands on another face. ", "rev-vdW-DF2": 0.54, "r²SCAN+rVV10": 0.6, "optB88-vdW": 0.59, "RPBE": 1.11}, {"member": "TiN(100)", "note": "Ti(C6H6)2* is taken as it lands from the gas, with no full bond from its Ti to the slab. A form with one may be much lower, and may be the one in which it lands on another face. ", "rev-vdW-DF2": 1.03, "r²SCAN+rVV10": 0.95, "optB88-vdW": 0.99, "RPBE": 1.0}, {"member": "TiSi(210)", "note": "Ti(C6H6)2* is taken as it lands from the gas, with no full bond from its Ti to the slab. A form with one may be much lower, and may be the one in which it lands on another face. Ti(cyclo[CCHCHCHCHCH])(C6H6)* has a ring that lies on the slab, and holds its Ti by only one carbon, so it's well on the way to splitting.", "rev-vdW-DF2": 0.26, "r²SCAN+rVV10": 0.38, "optB88-vdW": 0.39, "RPBE": 1.09}, {"member": "Ti₅Si₃(0001)", "note": "Ti(C6H6)2* has no spin in r²SCAN+rVV10, which would make the slab a stronger magnet. Its energy includes rev-vdW-DF2's change with spin less the clean slab's, of -0.09 eV. Ti(cyclo[CCHCHCHCHCH])(C6H6)* has no spin in r²SCAN+rVV10, which would make the slab a stronger magnet. Its energy includes rev-vdW-DF2's change with spin less the clean slab's, of -0.03 eV. Ti(cyclo[CCHCHCHCHCH])(C6H6)* had the program's warning on its electronic state: changed order, uncompensated moments, unconfirmed state. H* has no spin in r²SCAN+rVV10, which would make the slab a stronger magnet. Its energy includes rev-vdW-DF2's change with spin less the clean slab's, of -0.03 eV. H* had the program's warning on its electronic state: changed order, unconfirmed state. The top has no spin in r²SCAN+rVV10, which would make the slab a stronger magnet. Its energy includes rev-vdW-DF2's change with spin less the clean slab's, of -0.04 eV. The top had the program's warning on its electronic state: unconfirmed state.", "rev-vdW-DF2": 0.14, "r²SCAN+rVV10": 0.12, "optB88-vdW": 0.21, "RPBE": 0.33}, {"member": "γ-TiAl(110)", "note": "Ti(C6H6)2* is taken as it lands from the gas, with no full bond from its Ti to the slab. A form with one may be much lower, and may be the one in which it lands on another face. The top has a moment, but r²SCAN+rVV10 would make the whole slab a magnet. So that method ran without spin, and its energy includes rev-vdW-DF2's change with spin, of -0.03 eV. The top has a moment in RPBE that differs from rev-vdW-DF2's by over 2 μB, so that energy may include the slab's own magnetism. ", "rev-vdW-DF2": 0.73, "r²SCAN+rVV10": 0.74, "optB88-vdW": 0.73, "RPBE": 0.86}], "agreement": {"margin": 0.05, "all methods but RPBE": {"on_each_member's_sign": {"agree": 8, "disagree": 0}, "on_each_pair's_order": {"agree": 23, "disagree": 0, "too_close_to_tell": 5}}, "all methods": {"on_each_member's_sign": {"agree": 8, "disagree": 0}, "on_each_pair's_order": {"agree": 10, "disagree": 12, "too_close_to_tell": 6}}, "r²SCAN+rVV10 against rev-vdW-DF2": {"on_each_member's_sign": {"agree": 8, "disagree": 0}, "on_each_pair's_order": {"agree": 26, "disagree": 0, "too_close_to_tell": 2}, "mean_difference": 0.00875, "mean_absolute_difference_as_percent_of_the_mean_size": 8.3, "mean_absolute_difference_in_changes_between_members_as_percent_of_their_mean_size": 22.0}, "optB88-vdW against rev-vdW-DF2": {"on_each_member's_sign": {"agree": 8, "disagree": 0}, "on_each_pair's_order": {"agree": 23, "disagree": 0, "too_close_to_tell": 5}, "mean_difference": 0.0525, "mean_absolute_difference_as_percent_of_the_mean_size": 11.2, "mean_absolute_difference_in_changes_between_members_as_percent_of_their_mean_size": 22.1}, "RPBE against rev-vdW-DF2": {"on_each_member's_sign": {"agree": 8, "disagree": 0}, "on_each_pair's_order": {"agree": 12, "disagree": 11, "too_close_to_tell": 5}, "mean_difference": 0.324, "mean_absolute_difference_as_percent_of_the_mean_size": 59.3, "mean_absolute_difference_in_changes_between_members_as_percent_of_their_mean_size": 108.3}}}]}